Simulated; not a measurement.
{"formula": "Fe2V4O13", "space_group": "P2_1/c", "property": "a calculation that gave no result", "of": {"calculation": "magnetocrystalline anisotropy", "settings": {"functional": "r2SCAN", "self-consistent": false}}, "method": {"name": "magnetocrystalline anisotropy, for the crystal as relaxed in r²SCAN+U (U = 2.5 eV on Fe and 1 eV on V)", "program": "dft"}, "notes": ["The remaining notes are on the crystal's structure and ground state.", "In our tests on oxides, the gap in r²SCAN with a U missed measured ones by 0.5 eV on average, and was about as often too wide as too narrow.", "r²SCAN+U can choose the wrong magnetic order, or give one to a crystal that really has none."], "structure": {"cell": {"a": 8.359, "b": 9.421, "c": 14.614, "beta": 102.63}, "sites": [["Fe", "4e", 0.193, 0.0006, 0.0073], ["Fe", "4e", 0.3052, 0.0011, 0.4837], ["V", "4e", 0.0418, 0.7097, 0.0919], ["V", "4e", 0.1405, 0.7405, 0.8239], ["V", "4e", 0.2538, 0.2237, 0.6721], ["V", "4e", 0.4683, 0.2134, 0.9057], ["O", "4e", 0.0084, 0.6178, 0.5464], ["O", "4e", 0.0571, 0.1668, 0.6845], ["O", "4e", 0.1386, 0.6157, 0.0243], ["O", "4e", 0.1414, 0.1371, 0.4116], ["O", "4e", 0.1602, 0.6155, 0.3902], ["O", "4e", 0.1579, 0.7136, 0.2093], ["O", "4e", 0.2326, 0.1156, 0.125], ["O", "4e", 0.28, 0.6196, 0.8702], ["O", "4e", 0.319, 0.1128, 0.6006], ["O", "4e", 0.3469, 0.6399, 0.5763], ["O", "4e", 0.3496, 0.116, 0.9588], ["O", "4e", 0.3872, 0.2245, 0.7834], ["O", "4e", 0.493, 0.1151, 0.4527]], "relaxed_in": "r²SCAN+U (U = 2.5 eV on Fe and 1 eV on V)", "starting_structure": "a measured one from the Crystallography Open Database"}, "ground_state": {"method": "r²SCAN+U", "program": "dft", "energy_above_hull_meV_per_atom": 0, "magnetic_order": "antiferromagnetic"}, "notes_on_the_results": {"notes": ["The anisotropy is not settled, since the spins' response to spin–orbit coupling comes out unstable. An unstable response may be the method's fault, or the calculated collinear order may be no minimum."]}, "run_times": {"this_calculation": ["r²SCAN single point with force-theorem magnetic anisotropy, stopped by an error, 3 runs (76 atoms, 12 k-points, spin-polarised): 14 to 21 min each on 16 vCPUs (AMD EPYC), summing to 48 min."]}}